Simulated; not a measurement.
{"formula": "Rb2TcI4Br2", "space_group": "C2/m", "property": "relaxed structure and formation energy", "method": {"name": "r²SCAN+rVV10", "program": "dft"}, "notes": ["The values with spin–orbit coupling rest on a further run, with no atom moved and the spins started along c. All the others leave it out.", "The hull is built from a list of measured and predicted phases of these elements, in the same method. Most of those were relaxed by a learned potential and then loosely by DFT, which in a few left the potential's cell as it was.", "In our tests the cohesive energies of 22 transition metals missed by 0.4 eV per atom on average, and a compound carries its elements' errors in proportion.", "The density takes Tc's mass number as 98.", "A label such as I1 counts that element's sites, in the structure's order.", "The formation energy is relative to bcc Rb, hcp Tc, solid I₂ and solid Br₂.", "Our list of phases has no other structure of this formula, so none was compared.", "Technetium has no stable isotope, so this crystal is radioactive.", "Its gap is called direct or indirect in the zone of the magnetic cell, which is twice as large as the crystal's primitive cell and folds its bands.", "Without a U, the gap in r²SCAN+rVV10 of a compound with moments on an open d shell can be several times too narrow.", "r²SCAN+rVV10 can choose the wrong magnetic order, or give one to a crystal that really has none."], "values": {"formation_energy_eV_per_atom": -1.056, "energy_above_hull_meV_per_atom": 2, "cohesive_energy_eV_per_atom": 2.96, "band_gap_eV": 1.25, "gap_is_direct": true, "least_direct_gap_eV": 1.25, "density_g_per_cm3": 4.7, "volume_Å3_per_atom": 36.73, "magnetic_order": "antiferromagnetic", "kind_of_order_is_decided_in_this_method": true, "net_moment_μB_per_formula_unit": 0.0, "formation_energy_with_spin_orbit_eV_per_atom": -1.048, "band_gap_with_spin_orbit_eV": 1.15, "dimensions_of_bonding": 3, "is_polar": false, "nearest_neighbours_Å": {"Tc–Br": 2.52, "Tc–I": 2.74, "Rb–Br": 3.56}, "neighbours": {"Rb": "2 Br at 3.56 Å and 8 I (2 at 3.81, 4 at 3.82 and 2 at 3.97 Å)", "Tc": "2 Br at 2.52 Å and 4 I (2 at 2.74 and 2 at 2.75 Å) [TcBr₂I₄ octahedron]", "I1": "1 Tc at 2.75 Å and 4 Rb at 3.82 Å", "I2": "1 Tc at 2.74 Å and 4 Rb (2 at 3.81 and 2 at 3.97 Å)", "Br": "1 Tc at 2.52 Å and 2 Rb at 3.56 Å"}, "lowest_mixture_of_other_formulas": [{"formula": "Rb2TcI6", "space_group": "Fm-3m", "share_of_atoms": 0.667, "formation_energy_eV_per_atom": -0.931, "structure_is_from": "the Materials Project"}, {"formula": "Rb2TcBr6", "space_group": "Fm-3m", "share_of_atoms": 0.333, "formation_energy_eV_per_atom": -1.314, "structure_is_by_analogy": true}], "energy_above_that_mixture_meV_per_atom": 2}, "structure": {"cell": {"a": 10.383, "b": 11.42, "c": 7.629, "beta": 133.05}, "sites": [["Rb", "4h", 0, 0.2273, 0.5], ["Tc", "2a", 0, 0, 0], ["I", "4g", 0, 0.2408, 0], ["I", "4i", 0.2822, 0, 0.4872], ["Br", "4i", 0.2077, 0, 0.9355]], "relaxed_in": "r²SCAN+rVV10", "before_relaxation": {"source": "a calculated one from the Alexandria database", "space_group": "C2/m", "cell": {"a": 13.732, "b": 8.083, "c": 8.213, "beta": 126.55}, "sites": [["Rb", "4i", 0.2483, 0, 0.771], ["Tc", "2a", 0, 0, 0], ["I", "8j", 0.0217, 0.2407, 0.2584], ["Br", "4i", 0.2282, 0, 0.1892]]}}, "notes_on_the_results": {"notes": ["DFT reaches this structure both by itself and after a learned potential has taken the relaxation's first steps. No distortion of lower symmetry was looked for, except any that an order of spins or orbitals brings, so the crystal may be unstable against one."], "on_the_method": {"known_error": "On compounds with a large volume per atom in our tests, it missed measured formation enthalpies by 0.06 eV per atom and volumes by 1.7% on average. Its competing phases and elements may have used any of our builds. Put on one zero, their energies agreed within 0.13 meV per atom in nine of ten, but about one magnetic run in fifty ended in another state."}}, "run_times": {"relaxation_and_ground_state": ["The learned potential PET-MAD, first guess at the structure, which DFT may not use (9 atoms): 18 s on 4 vCPUs (AMD EPYC).", "r²SCAN+rVV10 single point, 8 runs (9 atoms): from 8 s (3×3×3 k-mesh, light settings) to 22 s (3×3×3 k-mesh, spin-polarised) on 4 vCPUs (Intel Xeon), summing to 2.0 min.", "r²SCAN+rVV10 single point, 5 runs (18 atoms, spin-polarised, light settings): from 5 s to 17 s (both of those: 18 k-points) on 16 vCPUs, summing to 47 s.", "r²SCAN+rVV10 relaxation, 7 runs (spin-polarised): from 5 s (9 atoms, 24 k-points, 2 steps) to 69 s (18 atoms, 64 k-points, 3 steps) on 16 vCPUs, summing to 3.4 min.", "r²SCAN+rVV10 single point with band energies, 3 runs (18 atoms, spin-polarised): from 7 s (8 k-points, bands at 10 k-points) to 98 s (64 k-points, bands at 100 k-points) on 16 vCPUs, summing to 2.1 min.", "r²SCAN+rVV10+SOC single point with band energies (18 atoms, 8 k-points, bands at 10 k-points): 20 s on 16 vCPUs (AMD EPYC).", "Together these used 1.9 vCPU-hours."]}}